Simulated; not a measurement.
{"formula": "Bi2AuF12", "space_group": "P-1", "property": "relaxed structure and formation energy", "method": {"name": "r²SCAN+rVV10", "program": "dft", "known_error": "On crystals of molecules or chains in our tests, it missed measured formation enthalpies by 0.07 eV per atom and volumes by 3% on average; but in 131 F-rich crystals, r²SCAN+rVV10, mostly without a U, made every volume smaller than the measured one, by 6% on average. Its competing phases and elements may have used any of our builds. Put on one zero, their energies agreed within 0.13 meV per atom in nine of ten, but about one magnetic run in fifty ended in another state."}, "notes": ["A learned potential took the relaxation's first steps, and DFT finished it. No distortion of lower symmetry was looked for, except any that an order of spins or orbitals brings, so the crystal may be unstable against one.", "The values with spin–orbit coupling rest on a further run, with no atom moved and the spins started along c. All the others leave it out. In our tests on four compounds of Pb, formation energies lay 0.12 eV per atom below measured enthalpies on average without the coupling, and 0.03 below with it.", "The hull is built from a list of measured and predicted phases of these elements, in the same method. Most of those were relaxed by a learned potential and then loosely by DFT, which in a few left the potential's cell as it was.", "In our tests the cohesive energies of 22 transition metals missed by 0.4 eV per atom on average, and a compound carries its elements' errors in proportion.", "Without spin–orbit coupling, which lowers free atoms of Tl, Pb, Bi and Po, the cohesive energy is too high.", "A label such as F1 counts that element's sites, in the structure's order.", "The formation energy is relative to rhombohedral Bi, fcc Au and F₂ molecules.", "Our list of phases has no other structure of this formula, so none was compared.", "Its gap is called direct or indirect in the zone of the magnetic cell, which is twice as large as the crystal's primitive cell and folds its bands.", "Without a U, the gap in r²SCAN+rVV10 of a compound with moments on an open d shell can be several times too narrow.", "With spin–orbit coupling a gap in r²SCAN+rVV10 is usually too narrow, so it needn't be nearer the real one than the gap without.", "r²SCAN+rVV10 can choose the wrong magnetic order, or give one to a crystal that really has none."], "caution": "Some of these results are doubtful; see the notes after them.", "structure": {"cell": {"a": 5.03, "b": 5.35, "c": 8.632, "alpha": 79.04, "beta": 90.68, "gamma": 72.26}, "sites": [["Bi", "2i", 0.2401, 0.5388, 0.7165], ["Au", "1a", 0, 0, 0], ["F", "2i", 0.1764, 0.3076, 0.933], ["F", "2i", 0.1412, 0.2727, 0.6159], ["F", "2i", 0.1502, 0.2304, 0.2805], ["F", "2i", 0.3148, 0.7701, 0.875], ["F", "2i", 0.3471, 0.7597, 0.5339], ["F", "2i", 0.3637, 0.6853, 0.2197]], "relaxed_in": "r²SCAN+rVV10", "before_relaxation": {"source": "a guess, made by putting other elements into another crystal's structure, and relaxing or resizing it with learned potentials", "space_group": "P-1", "cell": {"a": 5.248, "b": 5.551, "c": 8.891, "alpha": 76.67, "beta": 88.34, "gamma": 65.95}, "sites": [["Bi", "2i", 0.2094, 0.5331, 0.7065], ["Au", "1a", 0, 0, 0], ["F", "2i", 0.1525, 0.2859, 0.9248], ["F", "2i", 0.154, 0.2647, 0.6114], ["F", "2i", 0.1948, 0.2378, 0.2863], ["F", "2i", 0.2554, 0.7639, 0.8645], ["F", "2i", 0.3117, 0.7593, 0.5298], ["F", "2i", 0.39, 0.7025, 0.2109]]}}, "values": {"formation_energy_eV_per_atom": -1.792, "energy_above_hull_meV_per_atom": 78, "cohesive_energy_eV_per_atom": 3.1, "band_gap_eV": 0.99, "gap_is_direct": false, "least_direct_gap_eV": 1.01, "density_g_per_cm3": 6.46, "volume_Å3_per_atom": 14.44, "magnetic_order": "antiferromagnetic", "kind_of_order_is_decided_in_this_method": true, "net_moment_μB_per_formula_unit": 0.0, "formation_energy_with_spin_orbit_eV_per_atom": -1.726, "band_gap_with_spin_orbit_eV": 0.84, "dimensions_of_bonding": 1, "is_polar": false, "nearest_neighbours_Å": {"Bi–F": 1.97, "Au–F": 2.09}, "neighbours": {"Bi": "6 F at 1.97 to 2.12 Å [BiF₆ octahedron, angles 80 to 101°]", "Au": "6 F (2 at 2.09, 2 at 2.13 and 2 at 2.57 Å) [AuF₄ square, angles 86 to 94°]", "F1 and F4": "1 Au at 2.09 to 2.13 Å and 1 Bi at 2.11 to 2.12 Å (Au–F–Bi 124 to 136°)", "F2, F3 and F5": "1 Bi at 1.97 to 1.98 Å", "F6": "1 Bi at 2.00 Å and 1 Au at 2.57 Å (Bi–F–Au 148°)"}, "shortest_distances_of_other_pairs_Å": {"Bi–Au": 3.75}, "lowest_mixture_of_other_formulas": [{"formula": "BiAuF8", "space_group": "P2_1/m", "share_of_atoms": 0.667, "formation_energy_eV_per_atom": -1.678, "structure_is_by_analogy": true}, {"formula": "BiF5", "space_group": "I4/m", "share_of_atoms": 0.2, "formation_energy_eV_per_atom": -1.98, "structure_is_from": "the Materials Project"}, {"formula": "BiF3", "space_group": "Pnma", "share_of_atoms": 0.133, "formation_energy_eV_per_atom": -2.671, "structure_is_from": "the Materials Project"}], "energy_above_that_mixture_meV_per_atom": 78}, "notes_on_the_results": {"notes": ["Through its 6 F, Bi shares corners with 3 Au. Through its 6 F, Au shares corners with 6 Bi.", "The strongest bonds, judged by their lengths, form chains, and the shortest contact between those is Au–F at 2.57 Å.", "Spin–orbit coupling changes the gap by at most a third, and on average narrows the direct gaps by under a third of the least one, so the bands are taken not to be inverted by it. Its band edges weren't searched for again with spin–orbit coupling, so its gap with that may be too wide."]}, "run_times": {"relaxation_and_ground_state": ["The learned potential PET-MAD, first guess at the structure, which DFT may not use (15 atoms): 11 s on 4 vCPUs (Intel Xeon).", "r²SCAN+rVV10 single point (15 atoms, 48 k-points, spin-polarised): 14 s on 16 vCPUs (AMD EPYC).", "r²SCAN+rVV10 relaxation, 6 runs (spin-polarised): from 15 s (15 atoms, 90 k-points, 2 steps) to 70 s (30 atoms, 45 k-points, 13 steps) on 16 vCPUs (AMD EPYC), summing to 4.2 min.", "r²SCAN+rVV10 single point, 23 runs: from 7 s (15 atoms, 90 k-points, light settings) to 26 s (30 atoms, 72 k-points, spin-polarised, light settings) on 16 vCPUs (AMD EPYC), summing to 5.2 min.", "r²SCAN+rVV10 single point with band energies, 3 runs (30 atoms, spin-polarised): from 21 s (36 k-points, bands at 13 k-points) to 65 s (96 k-points, bands at 185 k-points) on 16 vCPUs (AMD EPYC), summing to 2.0 min.", "r²SCAN+rVV10+SOC single point with band energies (30 atoms, 36 k-points, bands at 13 k-points): 70 s on 16 vCPUs (AMD EPYC).", "Together these used 3.4 vCPU-hours."]}}